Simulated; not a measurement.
{"material": "amorphous Zr₄₂Al₃₀Hf₂₈ oxynitride with 10% N", "nominal_atomic_percent": {"Al": 10.86, "Hf": 10.14, "N": 6.38, "O": 57.41, "Zr": 15.21}, "how_its_cells_were_made": "The learned potential PET-MAD-S 1.6 cooled 6 melts of about 99 atoms (starting temperature 3900 to 4500 K) at 87 to 99 K/ps, with its pressure corrected to DFT's, to 45% of their starting temperature, and then to 300 K in a few ps. VASP, in r²SCAN+rVV10 without spin, then relaxed each glass's atoms and volume at 0 K. Springs kept the hot anions from pairing. So fast a quench leaves more disorder than a real glass has, and the composition may really crystallise or unmix.", "cells": 6, "density": {"method": "The volume that VASP's r²SCAN+rVV10 gave after the learned potential's quench.", "known_error": "It was 4% from the measured density (root mean square) in 45 oxide glasses and dense films.", "g_per_cm3": 6.28}, "thermal_conductivity": {"method": "Calculated by the harmonic theory of Allen and Feldman, in r²SCAN+rVV10 without spin, by our plane-wave PAW DFT code. That relaxed each cell's atoms again at its volume, to 0.003 eV/Å, and found its force constants by perturbation theory, at 500 eV and Γ. They were interpolated to 4×4×4 wavevectors, with the long-ranged forces of the Born charges. A mode's diffusivity sums its couplings to the others by the heat flux, and we gave that sum's delta function a Gaussian's standard deviation of 1.2 to 1.3 meV, which is four spacings of the lower half of the modes. The modes have Bose–Einstein statistics, and the structure is frozen at every temperature. Anharmonicity, the long free paths of sound waves, any electrons' heat and a film's interfaces are left out.", "known_error": "It usually reads low, and it failed its check on films. For about 55 bulk oxide glasses at room temperature, it gave a median 0.8 of the measured value, and 0.65 to 1.1 for eight in ten. About a quarter of those were measured as diffusivities, which we multiplied by our own heat capacities. For 19 oxide and nitride films the median was 0.8 too, but that range was 0.5 to 1.6, and it predicted the changes between one laboratory's films no better than assuming none. In–Zn and In–Ga–Zn oxides read 0.45 to 0.75, and no oxide of Hf or Zr could be checked. Other temperatures are nearly unchecked, and the cold values can be much lower still, as Si₃N₄'s was at 100 K.", "numerical_tests": "In tests on three to fourteen oxide cells each, other k-points, a higher cutoff or HSE06 moved the value at 300 K by under 2%. Twice the atoms moved Al₂O₃'s by 2%, and SiO₂'s by −1 ± 8%. VASP's force constants, with our own sum, agreed within 3% in two cells.", "cautions": ["Some of these results are doubtful; see the notes after them."], "at_300_k_w_per_m_k": 0.944, "its_standard_error_over_the_cells": 0.009, "by_cell_at_300_k_w_per_m_k": {"1": 0.957, "2": 0.962, "3": 0.943, "4": 0.941, "5": 0.958, "6": 0.902}, "thermal_diffusivity_at_300_k_mm2_per_s": 0.374, "by_temperature_w_per_m_k": {"100 K": 0.422, "150 K": 0.613, "200 K": 0.759, "250 K": 0.866, "300 K": 0.944, "400 K": 1.04, "500 K": 1.1, "600 K": 1.13}, "notes_on_the_results": {"cautions": ["In cell 3, some interpolated modes away from Γ are imaginary, and are left out.", "Cell 3: It had an imaginary mode of 7.4 cm⁻¹ at Γ, and was pushed along that and relaxed again."]}}, "minimum_thermal_conductivity": {"method": "Cahill and Pohl's formula, for comparison, with the speeds of sound from Voigt's averages of VASP's r²SCAN+rVV10 elastic constants. For those a learned potential proposed how the ions follow a strain.", "known_error": "For about 75 oxides and nitrides, the value at 300 K was a median 1.0 times the measured one, and 0.7 to 1.6 for eight in ten. Such cells' Young's moduli average about a fifth under the measured ones, so the speeds are probably a tenth low.", "longitudinal_and_transverse_speeds_km_per_s": [5.77, 3.08], "at_300_k_w_per_m_k": 1.1, "at_high_temperature_w_per_m_k": 1.3}, "thermodynamics": {"method": "Our harmonic sums over the same r²SCAN+rVV10 modes of our DFT code, at constant volume.", "known_error": "They weren't checked against measurements. They leave out anharmonicity, expansion, the glass transition and the configurational entropy.", "heat_capacity_j_per_g_k": {"100 K": 0.149, "150 K": 0.236, "200 K": 0.307, "250 K": 0.362, "300 K": 0.402, "400 K": 0.455, "500 K": 0.486, "600 K": 0.505}, "vibrational_entropy_at_300_k_j_per_k_and_mole_of_atoms": 17.7, "zero_point_energy_mev_per_atom": 74.2}, "vibrations": {"method": "Our sums over the same harmonic r²SCAN+rVV10 modes and Allen–Feldman diffusivities of our DFT code, with the cells pooled. A participation ratio is 1 where all atoms share a mode's energy equally.", "known_error": "They weren't checked against measurements. In four cells of various glasses, VASP's wavenumbers agreed within about 5 cm⁻¹ (root mean square). So small a cell describes the lowest band poorly, and overstates a localised mode's participation ratio.", "columns": ["per cent of the modes", "their mean diffusivity in mm²/s", "per cent of the conductivity at 300 K", "their mean participation ratio at Γ", "per cent of the infrared intensity at Γ, by the Born charges of every cell"], "by_wavenumber_per_cm": {"0 to 50": [1.0, 1.223, 4.5, 0.17, 0.1], "50 to 100": [5.5, 0.559, 11.2, 0.19, 0.8], "100 to 150": [8.0, 0.438, 12.6, 0.24, 1.4], "150 to 200": [8.1, 0.412, 11.5, 0.33, 3.7], "200 to 250": [8.0, 0.377, 10.0, 0.38, 5.3], "250 to 300": [7.6, 0.34, 8.3, 0.42, 7.8], "300 to 350": [7.4, 0.337, 7.6, 0.42, 10.4], "350 to 400": [7.5, 0.334, 7.1, 0.41, 11.5], "400 to 450": [7.0, 0.325, 6.0, 0.39, 11.3], "450 to 500": [7.3, 0.321, 5.7, 0.36, 12.3], "500 to 550": [6.4, 0.305, 4.3, 0.35, 8.4], "550 to 600": [5.9, 0.278, 3.3, 0.33, 8.4], "600 to 650": [4.5, 0.281, 2.3, 0.29, 5.2], "650 to 700": [4.1, 0.296, 2.0, 0.3, 3.7], "700 to 750": [3.9, 0.276, 1.6, 0.25, 3.2], "750 to 800": [3.4, 0.25, 1.1, 0.19, 2.3], "800 to 850": [2.7, 0.201, 0.6, 0.13, 2.4], "850 to 900": [1.1, 0.113, 0.1, 0.07, 1.0], "900 to 950": [0.6, 0.078, 0.0, 0.03, 0.9], "950 to 1000": [0.1, 0.062, 0.0, 0.02, 0.1]}}, "dielectric_response": {"method": "Perturbation theory in r²SCAN+rVV10 by our DFT code, on a shifted 2×2×2 mesh, with the ions' part from the harmonic modes at Γ. One soft mode can dominate that part in a cell, so these are medians over every cell.", "known_error": "These weren't themselves checked against measurements. In 356 oxide cells both constants were a median 2% above those of a method in VASP, whose static constant erred by about 25% against measured oxides. That one was 1.6 to 1.8 times too high for five of nine films with much La or Zr, and only 0.4 to 0.6 of the four highest measured constants, those of Nb₂O₅, SrTa₂O₆, LaLuO₃ and a bismuth borate.", "electronic_dielectric_constant": 4.49, "static_dielectric_constant": 20.8, "mean_born_charges_e": {"Al": 3.01, "Hf": 4.95, "N": -2.98, "O": -2.43, "Zr": 4.99}}, "run_times": ["r²SCAN+rVV10 relaxation, perturbation theory with a field and Allen–Feldman sums in our DFT code, 6 runs (97 to 102 atoms): 502 to 1,225 s each on 16 vCPUs (AMD EPYC)."]}